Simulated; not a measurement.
{"formula": "Tl2Ni3Se4", "space_group": "Fmmm", "property": "lattice thermal conductivity", "of": {"temperature_K": 600}, "method": {"name": "the phonons' Boltzmann equation with three-phonon, four-phonon and isotope scattering, and wave-like tunnelling between branches, on forces from r²SCAN", "program": "The DFT code, phono3py 4.13 and FourPhonon 1.3, with our own scripts for the force constants", "known_error": "In our tests near 300 K, some in PBEsol, crystals that were too anharmonic for this method or had imaginary modes came out at 0.3 to 4 times the measured value."}, "notes": ["The crystal is taken as perfectly ordered, and any mixing of its elements on one kind of site, as in a solid solution, would usually lower the conductivity, and greatly if their masses differ widely.", "An element's sites are numbered in the order in which the structure lists them.", "Wavevectors q are in the reciprocal axes of the conventional cell.", "The vibrations are calculated without spin–orbit coupling, which can shift them with such heavy atoms."], "caution": "Some of these results are doubtful; see the notes after them.", "values": {"conductivity_W_per_m_K": null}, "structure": {"cell": {"a": 6.02, "b": 10.559, "c": 12.845}, "sites": [["Tl", "8i", 0, 0, 0.3594], ["Ni", "4a", 0, 0, 0], ["Ni", "8e", 0.25, 0.25, 0], ["Se", "16m", 0, 0.1649, 0.1193]], "relaxed_in": "r²SCAN", "starting_structure": "a calculated one from the Alexandria database"}, "ground_state": {"method": "r²SCAN", "program": "dft", "energy_above_hull_meV_per_atom": 9, "magnetic_order": "none"}, "notes_on_the_results": {"notes": ["The conductivity isn't settled, since in displacements as large as thermal motion's at 600 K the cubic forces are 32.1% of the harmonic ones, and we trust force constants of the lattice at rest only up to 30%. The fitted force constants give no imaginary phonon.", "Its phonons' widths are on average 15.5% of their frequencies, counting none as over 100%, where we trust this perturbation theory only up to 8%. Without four-phonon scattering, whose calculated rates are unsure once they are so high, the mean width would be 6.4%. The solution itself came to 0.35 W/(m K), as a mean over directions. That and the figures below may be far off, and count as no values. In our tests, crystals that were too anharmonic mostly came out at 0.4 to 0.9 times their measured conductivities, but CuI at 4 times. The force constants were fitted to the forces in 132 randomly displaced supercells, without the long-range forces of Born charges, for which the crystal's gap in r²SCAN is too narrow.", "By direction, the solution came to 0.46 W/(m K) along a, 0.44 along b and 0.15 along c.", "The heat capacity is 1.80 MJ/(m³ K). In displacements as large as classical thermal motion's, the cubic forces are 32% of the harmonic ones. The strongest bonds set that figure, which says little of a loosely held atom. Over all the modes, most of which carry little heat, the phonons' widths are on average 15.5% of their frequencies, and would be 6.4% without four-phonon scattering. Four-phonon collisions make 41% of the scattering of those that carry the heat.", "Half of the heat is carried by phonons below 83 cm⁻¹, and nine tenths below 175, in a spectrum that reaches 299 and whose widest gap runs from 225 to 245. Half is carried by free paths of over 0.91 nm, in modes that hold 8.2% of the heat capacity. Half is carried by phonons that are faster than 1.1 km/s, and half by those that live longer than 0.84 ps. These medians follow whichever modes still carry the heat, so more scattering can raise them. Those figures are of the mean over directions. In the worst one, half of the heat is carried by modes that hold 1.4% of the heat capacity, and the carriers' velocities have a median component that way of 0.50 km/s, and their lifetimes a median of 1.0 ps. In the best, those are 4.8%, 0.98 km/s and 0.82 ps.", "By frequency, in steps of 25 cm⁻¹ from zero, the shares of the heat are 19, 13, 11, 22, 16, 4, 5, 5 and 4%, with 1% above 225. By branch, counted from the lowest at each wavevector, the first 6 carry 11, 6, 3, 4, 4 and 2%, and the other 21 together 69%.", "These are the 8 modes with the largest shares of the heat on this mesh of 1,100 wavevectors, each with its number of equivalent wavevectors, its frequency, speed and lifetime, and their joint share: branch 1 at q = (1/11, 0, 0), ×2, 3 cm⁻¹, 0.69 km/s, 67 ps, 0.9%; branch 3 at q = (1/11, 0, 1/5), ×4, 16 cm⁻¹, 2.7 km/s, 1.7 ps, 0.7%; branch 1 at q = (1/11, 1/5, 1/5), ×8, 9 cm⁻¹, 1.0 km/s, 6.0 ps, 0.7%; branch 1 at q = (1/11, 0, 4/5), ×4, 16 cm⁻¹, 2.8 km/s, 2.1 ps, 0.6%; branch 1 at q = (1/11, 1/5, 0), ×4, 9 cm⁻¹, 1.4 km/s, 5.7 ps, 0.6%; branch 1 at q = (1/11, 0, 3/5), ×4, 15 cm⁻¹, 2.5 km/s, 2.4 ps, 0.6%; branch 3 at q = (1/11, 0, 0), ×2, 15 cm⁻¹, 2.9 km/s, 2.1 ps, 0.5%; branch 1 at q = (0, 1/5, 0), ×2, 8 cm⁻¹, 1.3 km/s, 6.5 ps, 0.5%. The modes nearest Γ also stand for the longer waves that the mesh misses, so their shares, and those of the lowest frequencies, depend on the mesh. The four-phonon rates are sampled at random, so the lifetime and share of a mode that is scattered mostly that way can be far off.", "It would be 67% higher without four-phonon scattering, 1% higher with one isotope of each element, and the same by relaxation times. Tunnelling between modes gives 41% of it, or 0.14 W/(m K), which is left out of the shares of the heat above. In grains of 100 nm, whose walls scatter every phonon, it is 0.35 W/(m K), or 100% as much. That includes 0.14 W/(m K) of tunnelling, which was calculated again with the walls' scattering added to the modes' widths. Of the heat in those grains, tunnelling aside, half is carried below 83 cm⁻¹ and nine tenths below 175, and the lowest three branches carry 20%. With tunnelling, the conductivity within such a grain is 0.45 W/(m K) along a, 0.44 along b and 0.15 along c. Tunnelling isn't calculated again for the mean values without four-phonon scattering and with one isotope of each element, but is held at 0.14 W/(m K).", "By the fitted force constants, the lowest optical mode at Γ is 24 cm⁻¹, moving the atoms mostly along b, with 100% of its kinetic energy on Tl; and the lowest mode of the waves that double the cell, at the zone-boundary point q = (0, 0, 1), is 3 cm⁻¹, moving the atoms mostly along a, with 43% of its kinetic energy on Se, 31% on Tl and 26% on Ni (17% on Ni2). Under 40 cm⁻¹ the fit can be off by tens of cm⁻¹, and can hide a weak instability. A mode can be low because its atoms are heavy, so these shares needn't show which atom is held most loosely.", "At 600 K its phonons are strongly damped. Heat then also shifts their frequencies, which is left out, and can change the value by a third or more.", "In its harmonic spectrum, by frozen waves, a mode at Γ or on the zone's boundary is too soft, beside the calculation's noise, to be sure of its frequency or that it's real.", "The remaining notes are on the crystal's structure and ground state.", "Without spin–orbit coupling, a narrow gap in r²SCAN of a compound of Sb, Te, Hg or Tl can be too wide as well as too narrow."]}, "run_times": {"this_property": ["Drawing of randomly displaced supercells: 1 s on 4 vCPUs (Intel Xeon).", "r²SCAN single point, 136 runs: from 13 s (27 atoms, 24 k-points) to 2.3 min (27 atoms, 80 k-points) on 16 vCPUs (Intel Xeon), summing to 99 min.", "phono3py and FourPhonon, phonon Boltzmann transport with three-phonon scattering and randomly sampled four-phonon processes, after a fit of force constants to given forces (9 atoms, 1,100 three-phonon q-points): 4.1 min on 16 vCPUs (Intel Xeon).", "Together these used 28 vCPU-hours."]}}